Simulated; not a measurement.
{"formula": "Na2CeCu2Se4", "space_group": "C2/m", "property": "relaxed structure and formation energy", "method": {"name": "r²SCAN", "program": "dft", "known_error": "On compounds other than oxides and halides in our tests, it missed measured formation enthalpies by 0.06 eV per atom and volumes by 1.6% on average. Its competing phases and elements may have used any of our builds. Put on one zero, their energies agreed within 0.13 meV per atom in nine of ten, but about one magnetic run in fifty ended in another state."}, "notes": ["A learned potential took the relaxation's first steps, and DFT finished it. No distortion of lower symmetry was looked for, except any that an order of spins or orbitals brings, so the crystal may be unstable against one.", "The hull is built from a list of measured and predicted phases of these elements, in the same method. Most of those were relaxed by a learned potential and then loosely by DFT, which in a few left the potential's cell as it was.", "In our tests the cohesive energies of 22 transition metals missed by 0.4 eV per atom on average, and a compound carries its elements' errors in proportion.", "A label such as Se1 counts that element's sites, in the structure's order.", "The formation energy is relative to bcc Na, fcc Ce, fcc Cu and trigonal Se.", "Our list of phases has no other structure of this formula, so none was compared.", "r²SCAN leaves the 4f electron of trivalent Ce at the Fermi level, which can make an insulator a metal. A partly filled 4f shell has several states in r²SCAN, and a calculation can end in one that is up to 0.1 eV per atom above the lowest.", "r²SCAN puts Cu's and Ag's filled d levels too high, so such a compound's gap is typically 0.6 to 1.1 eV too narrow, and can close."], "caution": "Some of these results are doubtful; see the notes after them.", "values": {"formation_energy_eV_per_atom": -1.188, "energy_above_hull_meV_per_atom": 6, "cohesive_energy_eV_per_atom": 3.86, "band_gap_eV": 0.23, "gap_is_direct": false, "least_direct_gap_eV": 0.28, "density_g_per_cm3": 5.12, "volume_Å3_per_atom": 22.69, "magnetic_order": "none", "dimensions_of_bonding": 3, "is_polar": false, "nearest_neighbours_Å": {"Cu–Se": 2.44, "Ce–Se": 2.86, "Na–Se": 3.01}, "neighbours": {"Na": "7 Se at 3.01 to 3.38 Å and 1 Cu at 3.32 Å", "Ce": "6 Se at 2.86 Å and 4 Cu at 3.39 Å [CeSe₆ octahedron]", "Cu": "4 Se (1 at 2.44, 2 at 2.49 and 1 at 2.51 Å), 2 Cu at 2.75 Å, 1 Na at 3.32 Å and 2 Ce at 3.39 Å [CuSe₄ tetrahedron, angles 102 to 113°]", "Se1": "3 Cu (2 at 2.49 and 1 at 2.51 Å), 1 Ce at 2.86 Å and 3 Na (2 at 3.01 and 1 at 3.38 Å)", "Se2": "1 Cu at 2.44 Å, 2 Ce at 2.86 Å and 4 Na (2 at 3.22 and 2 at 3.25 Å)"}, "shortest_distances_of_other_pairs_Å": {"Na–Na": 3.63, "Na–Ce": 3.95}, "lowest_mixture_of_other_formulas": [{"formula": "NaCeCuSe3", "space_group": "Cmcm", "share_of_atoms": 0.444, "formation_energy_eV_per_atom": -1.394, "structure_is_from": "Alexandria"}, {"formula": "Na3Cu4Se4", "space_group": "Pbam", "share_of_atoms": 0.407, "formation_energy_eV_per_atom": -0.692, "structure_is_by_analogy": true}, {"formula": "NaCeSe2", "space_group": "R-3m", "share_of_atoms": 0.148, "formation_energy_eV_per_atom": -1.978, "structure_is_from": "the Materials Project"}], "energy_above_that_mixture_meV_per_atom": 6}, "structure": {"cell": {"a": 14.633, "b": 4.027, "c": 7.544, "beta": 113.29}, "sites": [["Na", "4i", 0.1336, 0, 0.5692], ["Ce", "2a", 0, 0, 0], ["Cu", "4i", 0.3151, 0, 0.0062], ["Se", "4i", 0.2114, 0, 0.2035], ["Se", "4i", 0.4841, 0, 0.2551]], "relaxed_in": "r²SCAN", "before_relaxation": {"source": "a calculated one from the Alexandria database", "space_group": "C2/m", "cell": {"a": 14.713, "b": 4.046, "c": 7.555, "beta": 112.56}, "sites": [["Na", "4i", 0.1333, 0, 0.5693], ["Ce", "2a", 0, 0, 0], ["Cu", "4i", 0.3153, 0, 0.0052], ["Se", "4i", 0.2102, 0, 0.2048], ["Se", "4i", 0.483, 0, 0.2553]]}}, "notes_on_the_results": {"notes": ["With a gap as narrow as this crystal's, r²SCAN can put the wrong valley lowest, as it does in Ge.", "Through its 7 Se, Na shares faces with 3 Na and 1 Ce, edges with 4 Na, 1 Ce and 3 Cu, and corners with 6 Ce and 7 Cu. Through its 6 Se, Ce shares faces with 2 Na, edges with 2 Na, 2 Ce and 4 Cu, and corners with 12 Na and 2 Cu. Through its 4 Se, Cu shares edges with 3 Na, 2 Ce and 2 Cu, and corners with 7 Na, 1 Ce and 2 Cu (Cu–Se–Cu 108°).", "The relaxed crystal is itself among the listed phases, one from Alexandria.", "No lower state came from starting with parallel or opposed spins.", "The band gap is indirect, from Γ to the zone-boundary point k = (0.5, 0.5, 0). The least direct gap lies at Γ. Here k is in the reciprocal axes of the conventional cell.", "Its Ce comes out tetravalent, with no moment, which is doubtful in a compound without N, O, F or Cl: in our tests Ce was trivalent in all 30 such compounds that had a gap and a measured structure, though most of their formulas ask for that. So the real crystal, if it exists, may have moments on Ce, and then a narrower gap or none, whatever the method's usual error."]}, "run_times": {"relaxation_and_ground_state": ["The learned potential PET-MAD, first guess at the structure, which DFT may not use (9 atoms): 10 s on 4 vCPUs (Intel Xeon).", "r²SCAN single point, 11 runs: from 10 s (9 atoms, 60 k-points, light settings) to 48 s (18 atoms, 30 k-points, spin-polarised, light settings) on 4 vCPUs (Intel Xeon), summing to 3.9 min.", "r²SCAN single point, 4 runs (18 atoms, 36 k-points, spin-polarised, light settings): 8 to 31 s each on 16 vCPUs (Intel Xeon), summing to 74 s.", "r²SCAN relaxation (9 atoms, 96 k-points, 5 steps): 9 s on 16 vCPUs (AMD EPYC).", "r²SCAN single point with band energies (9 atoms, 108 k-points, bands at 183 k-points): 15 s on 16 vCPUs (Intel Xeon).", "r²SCAN single point with band energies (9 atoms, 108 k-points, bands at 21 k-points): 20 s on 4 vCPUs (Intel Xeon).", "Together these used 44 vCPU-minutes."]}}